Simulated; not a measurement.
{"material": "amorphous Ge₂₈Se₅₅Te₁₇", "nominal_atomic_percent": {"Ge": 28.0, "Se": 55.0, "Te": 17.0}, "how_its_cells_were_made": "A learned potential (a NEP) cooled 6 melts of about 100 atoms (starting temperature 1200 K) at 0.7 K/ps, under 0.3 GPa, and another, PET-MAD, annealed them. VASP, in r²SCAN+rVV10 without spin, then relaxed each glass's atoms and volume at 0 K. The melts were cooled under a load, which was chosen to bring six trial glasses near their measured densities. So fast a quench leaves more disorder than a real glass has, and the composition may really crystallise or unmix.", "cell": "Number 4 of 6. One cell's values scatter about the glass's.", "atoms_in_the_cell": {"Ge": 28, "Se": 55, "Te": 17}, "structure": {"method": "A learned potential's quench, last relaxed in r²SCAN+rVV10 by our DFT code.", "cubic_cell_side_angstrom": 14.775, "positions_angstrom": {"Ge": [[7.67, 13.3, 0.2], [0.59, 14.17, 3.11], [9.95, 7.8, 14.51], [11.82, 11.22, 3.34], [5.18, 0.76, 10.37], [3.59, 5.46, 2.68], [12.68, 5.24, 13.37], [8.37, 4.49, 7.61], [12.7, 14.47, 11.35], [12.32, 13.35, 6.29], [8.59, 9.68, 11.52], [7.78, 7.2, 8.96], [9.16, 7.38, 2.87], [10.2, 1.48, 6.15], [12.58, 10.32, 6.78], [5.98, 12.17, 12.07], [5.11, 14.14, 2.62], [3.81, 2.23, 4.21], [7.0, 1.21, 7.95], [1.88, 4.87, 5.8], [14.7, 3.08, 11.39], [3.62, 8.32, 5.06], [0.55, 7.56, 13.62], [10.8, 14.53, 13.77], [2.99, 11.89, 4.74], [2.42, 11.77, 11.1], [0.93, 10.42, 14.46], [14.74, 12.1, 9.36]], "Se": [[4.58, 7.6, 3.0], [12.9, 9.47, 4.58], [12.68, 12.25, 10.43], [2.01, 2.07, 12.61], [12.53, 13.43, 3.95], [7.41, 13.6, 2.52], [14.1, 6.14, 0.31], [4.88, 14.3, 12.34], [0.11, 10.75, 1.89], [3.85, 12.1, 2.53], [12.71, 11.36, 1.15], [10.5, 3.52, 7.35], [9.2, 9.07, 9.27], [1.39, 5.26, 3.53], [5.17, 5.7, 14.36], [4.56, 10.89, 10.69], [1.79, 9.79, 4.71], [14.0, 9.48, 13.12], [5.21, 0.4, 4.76], [13.16, 14.27, 13.7], [14.36, 12.02, 6.91], [5.7, 7.76, 9.96], [8.14, 12.05, 11.14], [7.34, 1.69, 10.28], [9.89, 12.52, 14.71], [11.26, 7.81, 1.75], [7.76, 6.6, 6.64], [10.58, 9.42, 12.83], [1.75, 13.8, 5.28], [6.56, 3.21, 6.79], [8.6, 5.17, 9.87], [4.49, 0.93, 0.98], [5.23, 4.03, 3.57], [13.87, 1.18, 10.03], [14.56, 4.47, 6.83], [8.66, 14.62, 7.04], [6.07, 11.63, 14.38], [12.29, 0.73, 7.15], [3.05, 5.0, 0.41], [12.98, 8.84, 8.54], [1.12, 10.12, 9.95], [10.36, 0.07, 11.47], [9.74, 1.56, 0.14], [8.72, 5.3, 3.69], [2.43, 8.58, 14.66], [5.49, 9.62, 5.79], [2.79, 2.71, 6.3], [1.72, 13.64, 9.75], [4.48, 11.58, 6.57], [5.05, 14.63, 8.2], [14.65, 1.63, 4.04], [9.46, 11.13, 3.28], [3.22, 6.63, 6.71], [10.71, 11.77, 7.02], [13.07, 2.93, 13.24]], "Te": [[7.65, 8.25, 0.8], [13.13, 6.42, 11.1], [7.55, 0.86, 13.78], [11.56, 6.99, 7.47], [13.24, 6.24, 5.53], [11.26, 3.7, 2.93], [3.02, 2.37, 10.35], [10.11, 5.37, 13.63], [2.24, 1.56, 2.2], [13.42, 2.26, 1.85], [1.08, 6.28, 11.44], [1.89, 12.6, 13.51], [5.91, 4.07, 12.6], [4.5, 4.83, 10.36], [9.65, 1.59, 3.63], [6.68, 8.1, 12.34], [8.98, 9.16, 4.77]]}}, "density": {"method": "The volume that VASP's r²SCAN+rVV10 gave after the learned potential's quench.", "known_error": "It was about 4% under the measured density in 32 chalcogenide glasses and films.", "g_per_cm3": 4.4}, "thermal_conductivity": {"method": "Calculated by the harmonic theory of Allen and Feldman, in r²SCAN+rVV10 without spin, by our plane-wave PAW DFT code. That relaxed the cell's atoms again at its volume, to 0.003 eV/Å, and found its force constants by perturbation theory, at 300 eV and Γ. They were interpolated to 4×4×4 wavevectors, with the long-ranged forces of the Born charges. A mode's diffusivity sums its couplings to the others by the heat flux, and we gave that sum's delta function a Gaussian's standard deviation of 0.36 meV, which is four spacings of the lower half of the modes. The modes have Bose–Einstein statistics, and the structure is frozen at every temperature. Anharmonicity, the long free paths of sound waves, any electrons' heat and a film's interfaces are left out.", "known_error": "It usually reads low, and it failed its check on changes. For about 35 chalcogenide glasses and films at room temperature, it gave a median of about 0.75 of the measured value, and 0.6 to 1.15 for eight in ten. Most bulk selenides read about 0.7, as did Ge₂Sb₂Te₅, the best-measured film, while one laboratory's films and two Te-rich glasses mostly read high. It followed the changes among bulk Ge–Ga–Se glasses, but among like tellurides it did worse than assuming none. Other temperatures are unchecked, and many such glasses soften or crystallise below 600 K.", "at_300_k_w_per_m_k": 0.135, "along_x_y_and_z_at_300_k_w_per_m_k": [0.13, 0.161, 0.114], "by_temperature_w_per_m_k": {"100 K": 0.122, "150 K": 0.129, "200 K": 0.132, "250 K": 0.134, "300 K": 0.135, "400 K": 0.136, "500 K": 0.136, "600 K": 0.136}}, "dielectric_response": {"method": "Perturbation theory in r²SCAN+rVV10 by our DFT code, on one shifted k-point, with the ions' part from the harmonic modes at Γ. One soft mode can dominate that part in a cell.", "known_error": "These weren't checked against measurements, and defect levels in a quenched cell's gap can inflate them. In 99 chalcogenide cells the electronic constant was a median 6% above that of a method in VASP, and the static one 9%. In this cell, the program warned that the k-points may be too few for this response.", "electronic_dielectric_constant": 7.31, "static_dielectric_constant": 11.0, "mean_born_charges_e": {"Ge": 2.37, "Se": -1.22, "Te": 0.05}}, "run_times": ["r²SCAN+rVV10 relaxation, perturbation theory with a field and Allen–Feldman sums in our DFT code (100 atoms): 1,147 s on 16 vCPUs (AMD EPYC)."]}